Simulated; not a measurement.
{"formula": "Sr7H12At2", "space_group": "P-6", "property": "spin–orbit splittings at the band edges", "method": {"name": "r²SCAN with spin–orbit coupling", "program": "dft", "known_error": "In our tests on 11 semiconductors with no atom heavier than tellurium, r²SCAN's split-off energies were typically 5% under the measured ones (in Carrier and Wei, arXiv:cond-mat/0403409), while its gaps are usually too narrow, and its spin splittings have had only one test against measurement (Sakano et al., arXiv:1205.3005)."}, "notes": ["The bands, and so the gap, were made self-consistent with spin–orbit coupling, with no atom moved.", "The remaining notes are on the crystal's structure and ground state.", "Nearly all the compounds of At from which the hull is built are copies of like elements' compounds, so a missing competing phase is likelier than usual.", "Spin–orbit coupling, left out unless a result names it, is strong in At. In our r²SCAN tests it raised four astatides' formation energies by 0.2 eV per At atom, lowered KAtF₄'s by as much, and narrowed the astatides' gaps by up to 0.9 eV.", "The gap in r²SCAN is typically 20 to 30% too narrow, by our tests.", "With spin–orbit coupling a gap in r²SCAN is usually too narrow, so it needn't be nearer the real one than the gap without."], "structure": {"cell": {"a": 10.293, "c": 4.139}, "sites": [["Sr", "1a", 0, 0, 0], ["Sr", "3j", 0.3978, 0.0823, 0], ["Sr", "3k", 0.0923, 0.7148, 0.5], ["H", "3j", 0.1248, 0.2696, 0], ["H", "3j", 0.4197, 0.3566, 0], ["H", "3k", 0.0507, 0.4388, 0.5], ["H", "3k", 0.2078, 0.1003, 0.5], ["At", "1c", "1/3", "2/3", 0], ["At", "1f", "2/3", "1/3", 0.5]], "relaxed_in": "r²SCAN", "starting_structure": "a guess, made by putting other elements into another crystal's structure, with its cell estimated from like compounds, by learned potentials and a fit to DFT's volumes"}, "values": {"r²SCAN_gap_without_the_coupling_eV": 3.64, "r²SCAN_gap_with_the_coupling_eV": 3.33, "valence_top_at": "K", "conduction_bottom_at": "H", "valence_spin_splitting_meV": 70, "conduction_spin_splitting_meV": 13}, "ground_state": {"method": "r²SCAN", "program": "dft", "energy_above_hull_meV_per_atom": 30, "magnetic_order": "none"}, "notes_on_the_results": {"notes": ["Without the coupling, neither edge is a threefold level that lies clear of the other bands, so no split-off energy is given.", "Spins at the valence edge: the band's two branches lie 70 meV apart, with their spins along [0 0 1]. The edge is a valley away from the k-points at which time reversal makes them meet, so it has no linear coefficient. Of such points the band comes nearest to the edge at M, 35 meV lower, near which its branches part by 2αk, with α of 0.28 eV Å roughly across [2 1 0] and next to nothing along it.", "Spins at the conduction edge: the band's two branches lie 13 meV apart, with their spins along [0 0 1]. The edge is a valley away from the k-points at which time reversal makes them meet, so it has no linear coefficient. Of such points the band comes nearest to the edge at L, 50 meV higher, near which its branches part by 2αk, with α of 0.07 eV Å roughly along [0 1 0], under 0.05 along [0 0 1], and next to nothing at right angles to both."]}, "run_times": {"this_property": ["r²SCAN+SOC single point with band energies (21 atoms, 54 k-points, with a search for the band edges over many further k-points): 2.7 min on 16 vCPUs (AMD EPYC)."]}}